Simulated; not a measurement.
{"formula": "NbWMn4", "space_group": "F-43m", "property": "electric field gradients and quadrupole couplings", "method": {"name": "r²SCAN", "program": "dft", "known_error": "In our tests on 74 crystals, none a known magnet or with a U, 83 quadrupole couplings lay typically 10% from the measured ones, but small ones can be far off, and in four salts with nearly degenerate d orbitals Fe's Mössbauer splittings were mostly 1.6 to 3 times too large."}, "notes": ["The gradients are for atoms at rest. Vzz is the tensor's principal value of largest size. A coupling is the size of eQVzz/h, for the isotope's tabulated quadrupole moment Q (Stone, IAEA, INDC(NDS)-0833, 2021).", "Spin–orbit coupling is left out, which can move the gradients at and beside W. In our tests it moved some heavy elements' by next to nothing, and Bi's in Bi₂Se₃ by over half.", "We haven't compared a gradient at W with measurement, so the known error doesn't cover it.", "The gradients are those of the magnetic state, whose order, uneven filling of the orbitals or slight distortion can give a site a gradient or an asymmetry that the structure's symmetry forbids. Where it makes a site's atoms differ, the largest is given. An NQR line leaves out the hyperfine field of that order, which would split it.", "The remaining notes are on the crystal's structure and ground state.", "r²SCAN can give a metal moments that are too large, or that the real one lacks, and can choose the wrong order."], "caution": "Some of these results are doubtful; see the notes after them.", "structure": {"cell": {"a": 6.963}, "sites": [["Nb", "4a", 0, 0, 0], ["W", "4c", 0.25, 0.25, 0.25], ["Mn", "16e", 0.6249, 0.6249, 0.6249]], "relaxed_in": "r²SCAN", "starting_structure": "a calculated one from the Alexandria database"}, "values": {"sites": {"Nb": {"Vzz_1e21_V_per_m2": -1.15, "asymmetry": 0.29, "isotope": "93Nb", "quadrupole_coupling_size_MHz": 8.9, "highest_NQR_line_MHz": 1.47}, "W": {"Vzz_1e21_V_per_m2": 5.04, "asymmetry": 0.33}, "Mn": {"Vzz_1e21_V_per_m2": 1.2, "asymmetry": 0.38, "Vzz_axis": "at 83° to its shortest bond (to Mn)", "isotope": "55Mn", "quadrupole_coupling_size_MHz": 9.56, "highest_NQR_line_MHz": 2.79}}}, "ground_state": {"method": "r²SCAN", "program": "dft", "energy_above_hull_meV_per_atom": 104, "magnetic_order": "antiferromagnetic"}, "notes_on_the_results": {"notes": ["By Löwdin's projections, Mn's d orbitals hold 5.71 electrons, and dxy + dx²−y² − (dxz + dyz)/2 − dz² is +0.04, with z along the axis of Vzz. These counts move charge from anions to cations, so they compare only between sites with like neighbours, and to about 0.03 electron. A positive imbalance makes Vzz more positive, but uneven p orbitals, which aren't counted, often outweigh it.", "At Nb and W, a coarser mesh of k-points may change the gradient by up to a quarter, or by 0.04 × 10²¹ V/m² where it is small.", "The remaining notes are on the crystal's structure and ground state.", "Another structure of this formula, one built by analogy with a form of TaWFe₄, in space group P-3m1, lies 46 meV per atom below the crystal.", "In its magnetic order, a distortion strains the crystal by up to 0.6% and shifts atoms by up to 0.05 Å, which is averaged out in the structure that is given."]}, "run_times": {"this_property": ["r²SCAN single point with electric field gradients, 2 runs (12 atoms, spin-polarised): 33 s (500 k-points) and 51 s (1,134 k-points) on 16 vCPUs (AMD EPYC).", "r²SCAN single point (12 atoms, 500 k-points, spin-polarised): 31 s on 16 vCPUs (AMD EPYC).", "Together these used 31 vCPU-minutes."]}}